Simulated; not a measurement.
{"formula": "PtOF2", "space_group": "Pca2_1", "property": "point defect", "of": {"defect": "F on O's site"}, "method": {"name": "DD-RSH-CAM supercell at one k-point, with the atoms held where r²SCAN+rVV10 left them after a search in PBEsol, and corrected for its size", "program": "VASP 6.6.1, with our DFT code for the band gap and the permittivities, and pydefect 0.10.1 for the correction"}, "notes": ["Charges from +1 to −1 were calculated, in a supercell of 64 atoms whose images lie 9.8 Å apart. There, at one mean-value k-point, away from Γ, VASP relaxed ten defect structures with PBEsol, and then, with r²SCAN+rVV10, the best at each charge that the defect held. A relaxation stops, often at its first step in the second functional, once it is predicted to gain under 4 meV more in the first or 8 meV in the second, and that gain is counted. One that runs out of steps may have up to 50 meV left. The size correction (after Kumagai and Oba) uses a static permittivity of 4.4 to 8.6 by axis.", "The remaining notes are on the crystal's structure and ground state.", "With spin–orbit coupling a gap in r²SCAN+rVV10 is usually too narrow, so it needn't be nearer the real one than the gap without."], "caution": "Some of these results are doubtful; see the notes after them.", "values": {"stable_charges": null, "transition_levels": null}, "structure": {"cell": {"a": 4.895, "b": 7.478, "c": 4.938}, "sites": [["Pt", "4a", 0.007, 0.1625, 0], ["O", "4a", 0.1461, 0.0721, 0.3508], ["F", "4a", 0.1541, 0.3816, 0.1218], ["F", "4a", 0.1644, 0.7339, 0.1675]], "relaxed_in": "r²SCAN+rVV10", "starting_structure": "a calculated one from the Open Quantum Materials Database"}, "ground_state": {"method": "r²SCAN+rVV10", "program": "our DFT code", "energy_above_hull_meV_per_atom": 40, "magnetic_order": "none"}, "notes_on_the_results": {"notes": ["VASP then ran DD-RSH-CAM on three of the defect's structures and on the perfect cell, with the atoms held. Those are the states that were stable in r²SCAN or might become so, and the hybrid hasn't tested any other charge. The valence-band top is the perfect cell's highest level, moved by r²SCAN's step from its k-point to the true top, and the gap of 3.6 eV is DD-RSH-CAM's by our DFT code. These values leave out spin–orbit coupling, which narrows the ground state's gap by 0.18 eV. DD-RSH-CAM's share of exact exchange falls from 100% at short range to 18% at long range, which is the inverse of the crystal's electronic permittivity, and is half way between at 0.3 Å. Where a band edge is made of d levels whose shell isn't full, DD-RSH-CAM's gap can be far too wide: by 1 to 3 eV in the monoxides from MnO to NiO (Liu et al., 2020, J. Phys.: Condens. Matter 32, 015502). In our tests it is 0.7 eV too wide in TiO₂, whose shell is empty, and in LiCoO₂, whose cobalt has no moment, it is 6.5 eV where HSE06 gives 4.2.", "Its levels in DD-RSH-CAM aren't settled, since not every run finished soundly.", "Counting from the valence-band top, the study from r²SCAN+rVV10's energies, in HSE06's gap of 2.4 eV, has (+1/0) at 1.31 eV; (0/−1) at 2.33 eV. That puts (+1/0) 1.11 eV and (0/−1) 0.08 eV below HSE06's conduction-band bottom.", "These further numbers aren't settled. By DD-RSH-CAM's own states, at +1 and 0, (+1/0) lies 1.64 eV below the conduction-band bottom.", "The remaining notes are on the crystal's structure and ground state.", "In our tests on compounds of Rh, Ir, Pd, Pt or Au with oxygen or a halogen, so narrow a gap in r²SCAN+rVV10 was typically 45 to 65% narrower than HSE06's, which may itself be too wide."], "on_the_method": {"known_error": "This sort of defect wasn't checked systematically, but donors' levels deeper than 0.1 eV were 0.4 eV from measured ones on average, and anion vacancies' 0.2 eV."}}, "run_times": {"this_property": ["Our DFT code, r²SCAN DFPT permittivity and Born charges with their ground state (16 atoms, 150 k-points, further k-points of its own for the field's response): 37 s on 16 vCPUs (Intel Xeon).", "Our DFT code, RPA@r²SCAN dielectric matrix at one q-point with its ground state (16 atoms, 4 k-points, 754 empty bands, 150 eV screening cutoff): 31 s on 16 vCPUs (Intel Xeon).", "Our DFT code, DD-RSH-CAM single point (16 atoms, 96 k-points): 3.7 min on 16 vCPUs (Intel Xeon).", "Our DFT code, r²SCAN single point, 2 runs (16 atoms): 10 s (75 k-points) and 19 s (216 k-points) on 4 vCPUs (AMD EPYC).", "Our DFT code, r²SCAN single point with band energies (16 atoms, 75 k-points, bands at 95 k-points): 14 s on 16 vCPUs (AMD EPYC).", "Our DFT code, r²SCAN single point with band energies (16 atoms, 75 k-points, bands at 28 k-points): 15 s on 4 vCPUs (AMD EPYC).", "Our DFT code, HSE06 single point with band energies (16 atoms, 96 k-points, bands at 1 k-point): 93 s on 16 vCPUs (AMD EPYC).", "Our DFT code, r²SCAN single point with band energies (16 atoms, 96 k-points, bands at 4 k-points): 16 s on 4 vCPUs (AMD EPYC).", "Our DFT code, r²SCAN DFPT Γ-point phonons, permittivity and Born charges with their ground state (16 atoms, 150 k-points, further k-points of its own for the field's response): 90 s on 16 vCPUs (AMD EPYC).", "pydefect, finite-size charge corrections, 11 runs: 2 to 3 s each on 4 vCPUs, summing to 24 s.", "Its runs, timed or not, include those on the perfect crystal, and the semilocal search for the defect's structures."]}}